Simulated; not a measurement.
{"formula": "ErRh2Si2", "space_group": "I4/mmm", "property": "surface energy and work function", "of": {"face": "(1 0 1)", "terminations": ["Rh, with Si at 0.48 Å beneath it as cut", "Er, with Rh at 0.93 Å beneath it as cut"]}, "method": {"name": "r²SCAN on a slab", "program": "our DFT code", "known_error": "In our r²SCAN tests, work functions were 0.2 eV too low on average and up to 0.7 (37 faces of 16 crystals), and five elements' mean surface energies within 21% of measurement; compounds' are untested."}, "notes": ["The surface stress is rough: in our test on one face of a metal, it went from 0.8 to 1.9 N/m with the mesh and the thickness.", "The cut breaks 18.6 Er–Rh (3.19 Å), 18.6 Er–Si (3.09 Å), 9.3 Rh–Rh (2.84 Å) and 9.3 Rh–Si (2.38 Å) bonds per nm², for the two new faces together.", "The slab's two sides differ, so its energy and stress are their means, and any pair of numbers is in the order of the terminations.", "The slab is bare and stoichiometric. A learned potential (PET-OMat) chose its cut and starting positions, from which r²SCAN relaxed it, with its middle held. A reconstruction may have been missed, and no other thickness was tried.", "The remaining notes are on the crystal's structure and ground state.", "Er is calculated as trivalent, with its 4f electrons held in the core, so their moment and levels are left out. Its PAW file is pslibrary's, regenerated with an added f projector that was set by agreement with VASP."], "structure": {"cell": {"a": 4.022, "c": 9.894}, "sites": [["Er", "2a", 0, 0, 0], ["Rh", "4d", 0, 0.5, 0.25], ["Si", "4e", 0, 0, 0.3785]], "relaxed_in": "r²SCAN", "starting_structure": "a calculated one from the Materials Project", "slab": {"atoms": 20, "thickness_A": 14.9, "surface_cell": {"a": 4.02, "b": 5.71, "gamma": 110.6}}}, "values": {"mean_surface_energy_J_per_m2": 2.12, "work_function_eV": [4.8, 2.81], "mean_tensile_surface_stress_averaged_over_directions_N_per_m": 0.9, "outer_atoms_move_out_from_slab_middle_A": [{"Rh": -0.17}, {"Er": -0.24}]}, "ground_state": {"method": "r²SCAN", "program": "our DFT code", "energy_above_hull_meV_per_atom": 0, "magnetic_order_without_4f_moments": "none"}, "notes_on_the_results": {"notes": ["Another cut of this face gives 2.14 J/m²."]}, "run_times": {"this_property": ["The learned potential PET-OMat, first guess at the structure, which DFT may not use (5 atoms): 9 s on 4 vCPUs (AMD EPYC).", "The learned potential PET-OMat, screening and relaxations of candidate slabs, 3 runs (at most 112 atoms): from 36 s (1 face) to 2.3 min (13 faces) on 16 vCPUs (AMD EPYC), summing to 3.5 min.", "Our DFT code, r²SCAN relaxation in a fixed cell (15 atoms, 81 k-points, cell with vacuum, 5 steps): 29 s on 4 vCPUs (Intel Xeon 6975P-C).", "Our DFT code, r²SCAN relaxation in a fixed cell (30 atoms, 45 k-points, cell with vacuum, 5 steps): 31 s on 16 vCPUs (AMD EPYC).", "Our DFT code, r²SCAN single point, 3 runs: from 17 s (5 atoms, 14×14×14 k-mesh) to 57 s (5 atoms, 2,548 k-points) on 4 vCPUs (Intel Xeon 6975P-C), summing to 1.9 min.", "Our DFT code, r²SCAN single point, 2 runs: 4 s (10 atoms, 1,372 k-points) and 4 s (30 atoms, 98 k-points, cell with vacuum) on one H100 GPU.", "Our DFT code, r²SCAN relaxation in a fixed cell, 3 runs (cell with vacuum): from 30 s (20 atoms, 81 k-points, 5 steps) to 50 s (30 atoms, 45 k-points, 6 steps) on 16 vCPUs (AMD EPYC), summing to 2.0 min.", "Our DFT code, r²SCAN single point, 4 runs: from 23 s (10 atoms, 1,512 k-points) to 68 s (40 atoms, 84 k-points, cell with vacuum) on 16 vCPUs (AMD EPYC), summing to 3.2 min.", "Our DFT code, r²SCAN single point (5 atoms, 3,528 k-points): 40 s on 4 vCPUs (AMD EPYC).", "Together these used 2.7 vCPU-hours and 8 s of an H100.", "These runs were for 5 cuts of its faces together."]}}